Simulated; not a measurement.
{"material": "amorphous SiO₂/largely crystalline HfO₂ with an oxide layer of 75% Be and 25% Ca", "family": "dipole layers between amorphous silica and largely crystalline hafnia", "design": {"dopant": "Be", "codopant": "Ca", "share": 25}, "added_cations_1e14_per_cm2": {"Be": 5.44, "Ca": 1.81}, "method": "Learned potentials made this structure. NEP89 quenched the two films, and PET-MAD relaxed them, and then, with every mass set to 25 u, melted the middle of the stack at 5000 K, held it at 3200 K for 4.5 ps, cooled it to 1400 K in 9 ps and then to 100 K, and relaxed it. r²SCAN at 500 eV (PAW, Γ point, dipole correction) then relaxed it for up to 12 steps, towards 0.12 eV/Å. Atoms tagged 0 stayed where the potentials put them, and those tagged 2 moved as one body. The undoped stacks' and crystalline oxides' values were calculated beforehand in the DFT code, with the same PAW files. A threshold shift is the vacuum step of a blank, which is the same stack with a layer of HfO₂, less this stack's.", "check_against_measurements": "This method missed its check: for six elements, differences between mean shifts were 0.32 V off, where 0.25 was allowed and predicting no change gives 0.44. That supports a large change's direction, and not its size. The other quantities are unchecked. No measured shift was compared for Be. No measured shift was compared for Ca.", "limits": "There is no silicon channel, gate metal or fixed charge, and the layer was put at the interface by hand. The potentials have no explicit long-range electrostatics. PET-MAD's energies favour large dipoles more than r²SCAN's do, so it probably exaggerates differences between layers. The slab's free faces can set its gap. The melt's height is fixed by an assumed volume for each oxide, which the added thickness mostly repeats.", "note": "This is one small glass. Its step scatters from glass to glass by 0.6 to 1.2 V, depending on the layer, so only the mean of many is a prediction. A state's shares are as the DFT code divides it among the atoms, and another division would give other shares.", "zero_of_the_shifts": "The blank only adds HfO₂ to HfO₂, which should shift nothing, yet its vacuum step lies 0.26 ± 0.05 V from that of the stack with no layer, for an unknown cause. So the zero of these shifts is unsure by about that much, and those from the blank were mostly more negative than the measured ones. This layer's mean shift is negative from the blank and positive from the stack with no layer, so the calculation doesn't show which way it moves a threshold.", "threshold_shift_of_all_cells_V": {"mean": -0.222, "standard_error": 0.069, "cells": 128, "mean_from_the_stack_with_no_layer": 0.042}, "r2SCAN": {"vacuum_step_hafnia_less_silica_eV": -0.405, "slab_gap_eV": 4.056, "highest_filled_state_shares": {"O": 0.96, "Si": 0.0, "Hf": 0.04, "Be": 0.0, "Ca": 0.0}, "lowest_empty_state_shares": {"O": 0.53, "Si": 0.09, "Hf": 0.32, "Be": 0.03, "Ca": 0.03}, "threshold_shift_V": -0.946, "largest_force_left_eV_per_angstrom": 0.077, "dopants": {"Be": {"effective_coordination_number": 3.3, "oxygen_bond_angstrom": 1.592, "share_of_its_oxygens_on_Si": 0.39, "share_of_its_oxygens_on_Hf": 0.61}, "Ca": {"effective_coordination_number": 4.89, "oxygen_bond_angstrom": 2.361, "share_of_its_oxygens_on_Si": 0.5, "share_of_its_oxygens_on_Hf": 0.67}}, "Si_O_Si_bridges": 41, "oxygens_on_one_Si": 14, "O_O_bonds": 0}, "structure_from_the_learned_potentials": {"cell_angstrom": [10.5, 10.5, 28.0], "elements": "O O O O Si O O Si O Si O Si O O O O O Si Si O O Si Si Si O Si O O O Si O O O Si Si O O O Si O Si O O Si O Si O O Si O O O O O Si O O O O O O Si O Si Si O O O Si O O Si O O Hf O O O O O Hf O Hf Hf O O O Hf Hf O Hf Hf O O Hf Hf O O O O O O O O O Hf O O Hf Hf O O O O O O O Hf O O O Hf Hf Hf O Hf Hf O O O Hf O O O Hf O O O Hf O Hf O Hf O Be Ca O O O O O Ca O O Be Be O Be Be Be", "tags": "1110101011001110101010100111111101010000011100000000000110011100111100011122121222121121222221111111221212212122121121211121112222122112211121221111111111111111", "positions_angstrom": [[4.166, 6.045, 15.344], [7.663, 8.137, 9.907], [6.85, 0.992, 13.477], [5.884, 2.443, 5.647], [9.081, 3.838, 15.317], [0.564, 1.267, 5.562], [2.617, 10.452, 11.547], [8.22, 1.629, 8.447], [9.084, 6.085, 9.385], [4.004, 5.524, 10.626], [4.979, 0.571, 7.413], [3.121, 4.092, 7.83], [7.902, 9.462, 12.22], [0.745, 9.493, 9.819], [1.211, 8.203, 12.044], [8.508, 2.124, 5.408], [8.551, 6.83, 11.922], [9.2, 8.319, 6.025], [1.682, 8.417, 9.073], [8.0, 7.351, 5.419], [5.224, 0.41, 10.154], [5.835, 0.018, 8.666], [7.528, 8.1, 11.551], [1.862, 1.843, 8.925], [3.276, 1.653, 5.779], [4.484, 7.992, 9.042], [8.645, 1.757, 10.061], [3.362, 4.816, 9.302], [10.219, 2.787, 12.205], [1.41, 6.704, 11.339], [8.224, 4.455, 11.28], [1.403, 6.974, 9.749], [7.012, 6.582, 7.696], [9.186, 5.678, 10.941], [3.934, 6.487, 6.317], [3.196, 8.901, 9.415], [9.583, 1.3, 7.644], [5.411, 6.386, 5.623], [4.66, 1.943, 6.597], [0.157, 7.94, 5.375], [6.974, 6.236, 6.094], [0.032, 0.326, 11.873], [3.192, 1.857, 9.795], [9.997, 1.726, 11.027], [1.915, 0.639, 7.833], [9.534, 1.0, 6.041], [1.792, 3.168, 7.962], [2.84, 7.321, 5.458], [8.152, 7.243, 8.656], [7.395, 0.229, 8.259], [2.162, 9.77, 5.572], [4.149, 7.168, 7.759], [7.429, 4.682, 5.776], [3.195, 5.057, 6.542], [1.643, 8.293, 5.955], [4.17, 1.818, 12.193], [4.711, 6.904, 10.166], [9.048, 9.944, 5.774], [7.467, 2.858, 7.689], [6.19, 7.366, 12.111], [5.117, 4.759, 11.488], [7.81, 9.228, 15.834], [4.41, 3.12, 7.686], [1.981, 0.748, 6.188], [3.856, 0.922, 10.911], [0.658, 1.896, 9.932], [5.692, 8.928, 8.632], [8.72, 2.286, 14.799], [7.337, 3.072, 6.081], [9.196, 7.953, 7.628], [1.437, 8.235, 7.552], [1.132, 9.727, 11.373], [6.575, 3.493, 13.626], [4.096, 3.511, 14.743], [2.177, 0.415, 22.197], [0.425, 6.814, 22.621], [0.223, 5.571, 11.572], [2.181, 9.662, 20.612], [7.107, 10.217, 16.99], [5.678, 9.669, 20.609], [9.176, 0.416, 22.195], [5.678, 7.142, 20.81], [0.814, 1.98, 17.082], [5.677, 0.419, 22.193], [7.731, 5.875, 18.499], [5.546, 1.103, 18.274], [5.677, 1.892, 20.803], [5.739, 9.562, 18.538], [7.429, 8.256, 21.093], [7.428, 4.373, 22.566], [5.677, 5.668, 22.198], [0.429, 3.001, 21.095], [3.929, 4.372, 22.569], [0.497, 3.103, 18.879], [5.854, 4.53, 15.373], [4.169, 2.302, 17.366], [8.846, 10.139, 14.932], [5.875, 2.173, 15.942], [2.338, 3.482, 16.824], [6.55, 5.993, 14.289], [0.428, 4.371, 22.566], [9.178, 7.137, 20.8], [9.368, 1.288, 17.082], [7.431, 6.816, 22.62], [2.675, 0.896, 17.103], [7.428, 3.006, 21.092], [2.178, 7.134, 20.807], [4.035, 8.594, 18.817], [3.926, 8.254, 21.097], [9.264, 4.542, 18.455], [7.428, 9.623, 22.568], [0.426, 9.621, 22.563], [5.733, 7.057, 17.42], [2.178, 1.884, 20.805], [1.434, 4.116, 13.779], [5.265, 4.21, 17.315], [3.926, 6.814, 22.625], [7.384, 1.785, 17.285], [9.179, 1.887, 20.805], [0.293, 5.709, 18.77], [3.646, 3.15, 19.024], [2.034, 4.78, 18.552], [3.927, 3.005, 21.094], [6.787, 5.316, 12.434], [7.268, 8.414, 19.012], [2.549, 4.771, 15.256], [2.177, 5.665, 22.198], [5.677, 4.42, 20.611], [3.927, 1.564, 22.621], [3.929, 9.623, 22.57], [5.064, 1.783, 13.975], [7.426, 1.566, 22.618], [9.175, 9.665, 20.61], [3.737, 5.93, 18.825], [5.719, 5.448, 18.754], [9.178, 4.414, 20.609], [0.428, 1.562, 22.624], [3.598, 0.668, 14.64], [3.716, 7.305, 17.167], [3.635, 8.926, 16.04], [9.177, 5.667, 22.192], [7.67, 3.037, 18.844], [0.428, 8.251, 21.092], [2.18, 4.413, 20.614], [7.551, 7.361, 17.824], [1.735, 1.778, 13.384], [2.816, 5.996, 11.705], [6.702, 9.094, 14.643], [7.761, 4.134, 16.253], [10.21, 3.842, 16.514], [0.61, 1.328, 15.229], [5.104, 7.786, 14.109], [2.087, 6.073, 16.804], [9.377, 4.676, 14.002], [7.599, 2.284, 13.742], [7.563, 10.05, 13.614], [8.262, 7.893, 16.565], [3.199, 10.394, 15.918], [9.559, 0.963, 15.373], [0.023, 4.143, 13.051]]}, "structure_after_r2SCAN": {"cell_angstrom": [10.5, 10.5, 28.0], "elements": "O O O O Si O O Si O Si O Si O O O O O Si Si O O Si Si Si O Si O O O Si O O O Si Si O O O Si O Si O O Si O Si O O Si O O O O O Si O O O O O O Si O Si Si O O O Si O O Si O O Hf O O O O O Hf O Hf Hf O O O Hf Hf O Hf Hf O O Hf Hf O O O O O O O O O Hf O O Hf Hf O O O O O O O Hf O O O Hf Hf Hf O Hf Hf O O O Hf O O O Hf O O O Hf O Hf O Hf O Be Ca O O O O O Ca O O Be Be O Be Be Be", "tags": "1110101011001110101010100111111101010000011100000000000110011100111100011122121222121121222221111111221212212122121121211121112222122112211121221111111111111111", "positions_angstrom": [[4.019, 5.905, 15.368], [7.638, 8.094, 9.927], [6.716, 0.862, 13.503], [5.884, 2.443, 5.647], [8.942, 3.707, 15.313], [0.564, 1.267, 5.562], [2.595, 10.411, 11.504], [8.22, 1.629, 8.447], [9.08, 6.079, 9.374], [4.015, 5.508, 10.629], [4.979, 0.571, 7.413], [3.121, 4.092, 7.83], [7.844, 9.39, 12.252], [0.72, 9.451, 9.796], [1.192, 8.162, 12.014], [8.508, 2.124, 5.408], [8.574, 6.794, 11.936], [9.2, 8.319, 6.025], [1.687, 8.388, 9.072], [8.0, 7.351, 5.419], [5.209, 0.409, 10.151], [5.835, 0.018, 8.666], [7.507, 8.021, 11.578], [1.862, 1.843, 8.925], [3.276, 1.653, 5.779], [4.489, 7.982, 9.047], [8.635, 1.736, 10.054], [3.371, 4.812, 9.298], [10.176, 2.728, 12.205], [1.398, 6.66, 11.312], [8.21, 4.424, 11.254], [1.418, 6.935, 9.723], [7.012, 6.582, 7.696], [9.172, 5.649, 10.927], [3.934, 6.487, 6.317], [3.194, 8.884, 9.414], [9.583, 1.3, 7.644], [5.411, 6.386, 5.623], [4.66, 1.943, 6.597], [0.157, 7.94, 5.375], [6.974, 6.236, 6.094], [0.011, 0.279, 11.848], [3.187, 1.861, 9.796], [9.984, 1.685, 11.015], [1.915, 0.639, 7.833], [9.534, 1.0, 6.041], [1.792, 3.168, 7.962], [2.84, 7.321, 5.458], [8.152, 7.243, 8.656], [7.395, 0.229, 8.259], [2.162, 9.77, 5.572], [4.149, 7.168, 7.759], [7.429, 4.682, 5.776], [3.195, 5.057, 6.542], [1.643, 8.293, 5.955], [4.099, 1.776, 12.214], [4.716, 6.896, 10.172], [9.048, 9.944, 5.774], [7.467, 2.858, 7.689], [6.192, 7.244, 12.14], [5.118, 4.721, 11.48], [7.665, 9.065, 15.85], [4.41, 3.12, 7.686], [1.981, 0.748, 6.188], [3.833, 0.909, 10.906], [0.65, 1.876, 9.929], [5.689, 8.928, 8.632], [8.608, 2.165, 14.768], [7.337, 3.072, 6.081], [9.196, 7.953, 7.628], [1.437, 8.235, 7.552], [1.113, 9.685, 11.346], [6.461, 3.378, 13.642], [3.957, 3.372, 14.77], [1.969, 0.213, 22.194], [0.217, 6.612, 22.618], [0.213, 5.54, 11.533], [1.973, 9.46, 20.61], [6.951, 10.038, 17.007], [5.47, 9.467, 20.606], [8.968, 0.214, 22.192], [5.47, 6.94, 20.807], [0.661, 1.814, 17.086], [5.469, 0.217, 22.191], [7.53, 5.7, 18.511], [5.361, 0.919, 18.261], [5.469, 1.69, 20.801], [5.541, 9.375, 18.542], [7.22, 8.054, 21.09], [7.22, 4.172, 22.563], [5.469, 5.466, 22.195], [0.221, 2.799, 21.092], [3.721, 4.171, 22.567], [0.308, 2.933, 18.868], [5.716, 4.403, 15.405], [4.014, 2.146, 17.379], [8.693, 10.003, 14.959], [5.755, 2.046, 15.952], [2.184, 3.319, 16.83], [6.432, 5.868, 14.33], [0.22, 4.169, 22.563], [8.97, 6.935, 20.797], [9.208, 1.145, 17.066], [7.223, 6.614, 22.617], [2.516, 0.732, 17.098], [7.22, 2.804, 21.089], [1.97, 6.932, 20.804], [3.838, 8.41, 18.822], [3.718, 8.052, 21.094], [9.064, 4.373, 18.457], [7.22, 9.422, 22.565], [0.218, 9.419, 22.561], [5.551, 6.895, 17.422], [1.97, 1.682, 20.802], [1.294, 4.037, 13.805], [5.1, 4.054, 17.333], [3.717, 6.612, 22.622], [7.222, 1.594, 17.303], [8.971, 1.686, 20.802], [0.091, 5.539, 18.762], [3.463, 2.968, 19.025], [1.835, 4.613, 18.564], [3.719, 2.803, 21.092], [6.785, 5.213, 12.483], [7.062, 8.225, 19.013], [2.41, 4.637, 15.292], [1.969, 5.463, 22.196], [5.469, 4.218, 20.608], [3.719, 1.362, 22.618], [3.721, 9.421, 22.567], [4.941, 1.65, 14.015], [7.218, 1.364, 22.616], [8.967, 9.463, 20.607], [3.544, 5.759, 18.827], [5.517, 5.291, 18.79], [8.97, 4.212, 20.606], [0.219, 1.361, 22.621], [3.476, 0.53, 14.657], [3.528, 7.148, 17.169], [3.487, 8.779, 16.048], [8.969, 5.465, 22.189], [7.484, 2.845, 18.843], [0.22, 8.049, 21.089], [1.972, 4.211, 20.611], [7.338, 7.182, 17.819], [1.624, 1.702, 13.416], [2.81, 5.969, 11.696], [6.57, 8.96, 14.644], [7.633, 4.002, 16.259], [10.08, 3.691, 16.49], [0.471, 1.176, 15.222], [4.99, 7.627, 14.129], [1.905, 5.916, 16.81], [9.205, 4.565, 13.988], [7.458, 2.157, 13.755], [7.452, 9.934, 13.652], [8.089, 7.719, 16.574], [3.042, 10.243, 15.923], [9.415, 0.833, 15.38], [-0.105, 4.033, 13.096]]}, "run_times": ["melt and quench of 2 cells with the learned potential PET-MAD, 64 runs (160 atoms): 3,147 to 11,234 s each on 4 vCPUs (AMD EPYC, Intel Xeon).", "r²SCAN relaxation, 128 runs (160 atoms): 100 to 1,109 s each on 16 vCPUs (AMD EPYC, Intel Xeon).", "HSE06 single point, 4 runs (160 atoms): 388 to 697 s each on 16 vCPUs (AMD EPYC, Intel Xeon)."]}